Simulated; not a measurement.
{"formula": "CrCl2", "space_group": "Pnnm", "property": "relaxed structure and ground state", "method": {"name": "LAK", "program": "VASP 6.6.1", "in_general": "The crystal is relaxed with density functional theory in VASP, a plane-wave PAW code, using LAK, a meta-GGA functional, with spin. DFT starts from a learned potential's guess (PET-MAD or PET-OMat) where that lies near the starting structure, and from the starting structure too where the guess goes far. A few collinear magnetic orders are tried wherever a moment survives, and the relaxation keeps the starting symmetry unless such an order lowers it. All this is at 0 K, for perfectly ordered crystals, without zero-point energy, spin–orbit coupling, a Hubbard U or long-range dispersion forces. VASP gives the energies, forces and stresses, and our own optimiser moves the atoms and the cell, with the stress corrected for the finite cutoff."}, "values": {"volume_Å3_per_atom": 23.67, "density_g_per_cm3": 2.87, "formation_energy_eV_per_atom": -1.582, "band_gap_eV": 1.71, "least_direct_gap_eV": 1.79, "magnetic_order": "antiferromagnetic", "net_spin_moment_μB_per_formula_unit": 0.0, "largest_atomic_spin_moment_μB": 3.44}, "structure": {"cell": {"a": 5.99, "b": 6.772, "c": 3.502}, "sites": [["Cr", "2a", 0, 0, 0], ["Cl", "4g", 0.2713, 0.3651, 0]], "relaxed_in": "LAK", "starting_structure": "a measured one from the Crystallography Open Database", "before_relaxation": {"space_group": "Pnnm", "cell": {"a": 5.957, "b": 6.621, "c": 3.48}, "sites": [["Cr", "2a", 0, 0, 0], ["Cl", "4g", 0.27, 0.359, 0]]}}, "measured": ["Measured at an unlisted temperature: a = 5.957 Å, b = 6.621 Å and c = 3.480 Å (Tracy et al., Acta Crystallographica 14, 927, 1961; COD 2310476). The relaxed volume is 3.5% larger. In the measured cell, the relaxed fractional coordinates put every atom within 0.05 Å of its measured place."], "notes_on_the_results": {"notes": ["Relaxed CrCl₂: space group Pnnm, 6 atoms in the primitive cell, 23.67 Å³ per atom, 2.87 g/cm³", "Neighbours: Cr has 6 Cl (4 at 2.40 and 2 at 2.96 Å) [CrCl₆ octahedron, uneven bonds, angles 86 to 94°]. Cl has 3 Cr (2 at 2.40 and 1 at 2.96 Å, the nearest two 94° apart). The shortest Cr–Cr distance is 3.50 Å.", "Formation energy: −1.582 eV per atom, from antiferromagnetic bcc Cr (space group Im-3m) and Cl₂ molecules.", "Magnetism: antiferromagnetic, with no net moment. Spins are opposed in all of the Cr–Cr pairs at 3.50 Å and in half at 4.85 Å. The spins form alternating (011) layers, 3.1 Å apart. The moments within atomic spheres, whose radii are about 0.4 of each atom's shortest bond and so grow with it, are Cr ±3.44 μB.", "This is the lowest state found from ten collinear starts. On the structure relaxed from parallel spins, rougher runs with fewer k-points give the states these energies in meV per Cr, by the share of Cr–Cr pairs that are opposed: this order (all at 3.52 Å, half at 4.85 Å, none at 6.00 Å and all at 6.75 Å), −8.4; all at 3.52 Å, half at 4.85 Å, none at 6.00 Å and none at 6.75 Å, −7.1; all at 3.52 Å, half at 4.85 Å, none at 6.00 Å and half at 6.75 Å, −7.0; all at 3.52 Å, half at 4.85 Å, all at 6.00 Å and all at 6.75 Å, −6.5; parallel, 0. With each relaxed and with the full k-points, this state lies 8.2 meV per Cr below parallel spins. The list leaves out further states, from −5.6 up.", "This order strains the crystal by up to 0.6%, which is averaged out in the structure above.", "Band gap (LAK): 1.71 eV, indirect. The least direct gap is 1.79 eV. That is in the zone of the magnetic cell, which is twice as large as the crystal's primitive cell and folds its bands."]}, "run_times": {"this_calculation": ["VASP, LAK single point, 13 runs (spin-polarised, light settings): from 56 s (6 atoms, 45 k-points) to 8.8 min (24 atoms, 9 k-points) on 4 vCPUs (AMD EPYC), summing to 35 min.", "The learned potential PET-OMat, finite-difference Hessian to precondition DFT's relaxation, 4 runs: from 6 s (12 atoms) to 12 s (6 atoms) on 4 vCPUs (AMD EPYC), summing to 38 s.", "VASP, LAK relaxation (6 atoms, 32 k-points, spin-polarised, 7 steps): 17 min on 4 vCPUs (AMD EPYC).", "VASP, LAK relaxation, 4 runs (spin-polarised): from 4.5 min (6 atoms, 144 k-points, 4 steps) to 13 min (12 atoms, 96 k-points, 3 steps) on 16 vCPUs, summing to 35 min.", "VASP, LAK single point with band energies (12 atoms, 96 k-points, bands at 142 k-points, spin-polarised): 22 min on 16 vCPUs (AMD EPYC).", "Together these used 19 vCPU-hours."]}}